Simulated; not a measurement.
{"formula": "Ba3Sc2AmO9", "space_group": "P-3m1", "property": "electric field gradients and quadrupole couplings", "method": {"name": "r²SCAN", "program": "dft", "known_error": "In our tests on 74 crystals, none a known magnet or with a U, 83 quadrupole couplings lay typically 10% from the measured ones, but small ones can be far off, and in four salts with nearly degenerate d orbitals Fe's Mössbauer splittings were mostly 1.6 to 3 times too large."}, "notes": ["The gradients are for atoms at rest. Vzz is the tensor's principal value of largest size. A coupling is the size of eQVzz/h, for the isotope's tabulated quadrupole moment Q (Stone, IAEA, INDC(NDS)-0833, 2021). A site's number counts its element's sites in the structure's order.", "Spin–orbit coupling is left out, which can move the gradients at and beside Am. In our tests it moved some heavy elements' by next to nothing, and Bi's in Bi₂Se₃ by over half.", "The remaining notes are on the crystal's structure and ground state.", "Nearly all the compounds of Am from which the hull is built are copies of like elements' compounds, so a missing competing phase is likelier than usual.", "A partly filled 5f shell has several states in r²SCAN, and a calculation can end in one that is up to 0.1 eV per atom above the lowest, with another gap and another ranking of the magnetic orders. In our tests against measurement, r²SCAN bound trivalent americium too weakly, by about 0.8 eV for each Am atom, and tetravalent by 0.4. So it can make americium divalent where it really isn't.", "r²SCAN puts the filled 5f levels of americium too high and the empty ones too low, so the real gap may be much wider than r²SCAN's, as it was by 1.5 to 2 eV in our tests of three dioxides.", "The ground state's two gaps alone don't show whether spin–orbit coupling has inverted the bands.", "r²SCAN can choose the wrong magnetic order, or give one to a crystal that really has none."], "caution": "The crystal's structure or ground state is in some doubt; see the notes after the results.", "structure": {"cell": {"a": 5.919, "c": 7.295}, "sites": [["Ba", "1a", 0, 0, 0], ["Ba", "2d", "1/3", "2/3", 0.3199], ["Sc", "2d", "1/3", "2/3", 0.8489], ["Am", "1b", 0, 0, 0.5], ["O", "3e", 0.5, 0, 0], ["O", "6i", 0.1642, 0.8358, 0.6629]], "relaxed_in": "r²SCAN", "starting_structure": "a guess, made by putting other elements into another crystal's structure, with its cell estimated from like compounds, by learned potentials and a fit to DFT's volumes"}, "values": {"sites": {"Ba1": {"Vzz_1e21_V_per_m2": 4.41, "asymmetry": 0.11, "isotope": "137Ba", "quadrupole_coupling_size_MHz": 25.2, "highest_NQR_line_MHz": 12.6}, "Ba2": {"Vzz_1e21_V_per_m2": -1.56, "asymmetry": 0.36, "isotope": "137Ba", "quadrupole_coupling_size_MHz": 8.91, "highest_NQR_line_MHz": 4.55}, "Sc": {"Vzz_1e21_V_per_m2": 0.66, "asymmetry": 0.37, "Vzz_axis": "at 27° to its shortest bond (to O)", "isotope": "45Sc", "quadrupole_coupling_size_MHz": 3.51, "highest_NQR_line_MHz": 0.742}, "Am": {"Vzz_1e21_V_per_m2": null}, "O1": {"Vzz_1e21_V_per_m2": -0.79, "asymmetry": 0.34, "isotope": "17O", "quadrupole_coupling_size_MHz": 0.488, "highest_NQR_line_MHz": 0.143}, "O2": {"Vzz_1e21_V_per_m2": 4.37, "asymmetry": 0.42, "isotope": "17O", "quadrupole_coupling_size_MHz": 2.71, "highest_NQR_line_MHz": 0.786}}}, "ground_state": {"method": "r²SCAN", "program": "dft", "energy_above_hull_meV_per_atom": 0, "magnetic_order": "antiferromagnetic", "kind_of_order_is_decided_in_this_method": false}, "notes_on_the_results": {"notes": ["In 10²¹ V/m², Vzz comes out as −14.6 (asymmetry 0.48) at Am. That isn't given as a value, since the f shell may be partly filled, and this calculation can't be relied on for which of its orbitals are filled.", "The gradients are those of the magnetic state, whose order, uneven filling of the orbitals or slight distortion can give a site a gradient or an asymmetry that the structure's symmetry forbids. Where it makes a site's atoms differ, the largest is given. Vzz runs from −0.79 to −0.73 at O1 and from +4.08 to +4.37 at O2. An NQR line leaves out the hyperfine field of that order, which would split it.", "The remaining notes are on the crystal's structure and ground state.", "The ground state's moments on americium are the spins alone, without the orbital moments that spin–orbit coupling brings. The real moments on americium, and their order, may be quite different, or they may vanish.", "The magnetic order is undecided, since the states that were compared may fill their orbitals differently.", "In its magnetic order, a distortion shifts atoms by up to 0.05 Å, which is averaged out in the structure that is given."]}, "run_times": {"this_property": ["r²SCAN single point with electric field gradients (30 atoms, 108 k-points, spin-polarised): 1.7 min on 16 vCPUs (Intel Xeon)."]}}